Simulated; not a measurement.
{"film": "amorphous In–Ga oxide (In:Ga = 1:2)", "defect": "one added H", "method": "Plane-wave PAW DFT in VASP 6.6.1, with the potentials In_d, Ga_d_GW, Zn, O and H, at 450 eV, in a periodic amorphous cell of about 72 metal atoms, made self-consistent at the one k-point (¼, ¼, ¼). Each run begins with a rough one in PBEsol, which in a charged cell gives a BRMIX warning, as it starts from neutral atoms. Every run is a single point at a structure that r²SCAN relaxed in our DFT code, in a cell that a learned potential had quenched. A defect's structure is a minimum from a search about one site. It needn't be the lowest there, nor its charge the stable one. The cell has one defect for about 100 O, and a uniform background cancels any charge. Its O are matched to the perfect film's by the least movement, which also names any vacant site, and a distance from the defect is from the nearest of that site and its H. r²SCAN and LAK are meta-GGAs, and HSE06 is a screened hybrid. A quadrupole coupling, as NMR sees it, is C_Q = eQV_zz/h, where V_zz is the largest principal value in size of the electric field gradient at the nucleus, with the atoms at rest and no spin. η is that tensor's asymmetry, from 0 to 1, and near 1 the sign of C_Q means little. Q is 2.85783 for ²H, −25.58 for ¹⁷O, 772 for ¹¹⁵In, 107 for ⁷¹Ga and 122 for ⁶⁷Zn, in mb (Pyykkö, Mol. Phys. 116, 1328, 2018), the last good to 8%. The cores are frozen, so their polarisation is left out. The atoms described are any H, any hydroxyl's O, the nearest metal to any H on metal and, where electrons are trapped, the nearby metal or pair of metals whose spheres gain most s electrons in r²SCAN. Beside an H, those must also match the metals that hold the electrons in our DFT code. If that leaves no O or no metal, the most changed one is added, which is that within 4 Å whose 1s level the defect moves most, up or down. In, Ga and Zn count as bonded to O within 2.65, 2.35 and 2.5 Å, and to H within 2.45, 2.2 and 2.25, and H to O within 1.3.", "film's_making": "The film is modelled by 8 cubic, periodic and stoichiometric cells of 180 atoms, with no surface and no hydrogen of their own. A learned potential cooled each from a melt, at 10 K/ps from 1,900 to 700 K, at no pressure. r²SCAN relaxed the cells to zero pressure, though a cube keeps a shear stress of about 1 GPa, and aged them: it put a vacancy (neutral, and +2) or a proton at each O, or a hydride beside each metal atom, relaxed, undid that and relaxed again, and kept any form that was over 0.04 eV lower with no O–O or metal–metal bond. A wider search can still find lower ones. A sputtered or ALD film isn't made so, and its structure may differ.", "known_errors": "Against PySCF's r²SCAN with all electrons in 11 small molecules, the gradients at In, Ga and Zn were on average 10 to 12% too small with the usual potentials, and 2 to 4% with semicore ones, which free the next s and p shells. With either they were about 4% too small at O, and 3% too large at H. In four cells of amorphous InGaZnO₄, semicore potentials raised In's by 10%, Ga's by 9% and Zn's by 4%. No value here is corrected for that. In five defects' cells with the usual potentials, a cutoff of 600 eV or four k-points moved an element's in r²SCAN by under 1% on average. No larger cell was tried, and no second code has repeated a film.", "lab_check": "Against seven measured couplings of Zn, Ga and O in crystalline oxides and hydroxides, r²SCAN's median miss was 20%, which misses our bar of 15%, LAK's 20% and HSE06's 18%. r²SCAN's were 20 to 26% too small at three Ga, 43% at the one Zn, and up to 17% too large at three O. With semicore potentials, which we tried afterwards, its median miss was 18%. We found none at In or H, or in a film.", "series": "Quadrupole couplings: added H atoms in amorphous In–Ga oxide (In:Ga = 1:2)", "cell": {"name": "cell 2, site 131", "atoms_with_no_defect": "In24 Ga48 O108", "side_Å": 13.1, "film's_density_g/cm³": 5.82}, "charge": "−1", "hydrogen_is": "a hydroxyl", "atoms_within_4_Å_of_the_defect_or_described_below,_by_their_numbers_in_this_cell,_xyz_in_Å": "H 180: 0.00 0.00 0.00; O 78: 0.07 0.86 -0.45; O 77: 0.60 -1.69 0.99; O 167: 0.06 -1.57 -1.77; In 1: 0.02 0.28 -2.62; In 21: 1.53 2.15 0.36; O 131: -2.63 -0.54 0.97; Ga 26: 1.38 -2.41 -0.85; O 86: 2.06 0.77 2.01; Ga 54: 1.05 -0.97 2.69; Ga 37: -2.06 0.40 2.39; O 80: -2.55 -0.39 -1.97; O 97: 3.10 0.92 -0.59; O 170: -0.58 -0.21 3.27; O 76: -2.87 1.86 -0.67; In 3: -1.84 -2.40 -1.94; Ga 45: -0.27 -3.37 1.31; O 179: 0.25 3.48 -1.02; Ga 40: -3.61 0.11 -0.49; O 156: -1.83 -3.18 0.19; Ga 24: -1.62 2.88 -1.63; O 93: -2.01 2.24 2.16; In 4: 3.58 -0.31 1.01; O 105: 3.14 -2.13 -0.09; O 164: 1.81 1.43 -3.04; O 165: -0.78 2.15 -3.15", "about_this_form": ["Its H is bonded as at charge +1, and metals nearby trap the two further electrons. Except in Ga-rich films with no In, such forms nearly always lie over their site's form at +1 in HSE06, even with the Fermi level at the conduction edge.", "The film doesn't go back once this defect is undone, so its changes include a lasting rearrangement."], "nuclei": [{"nucleus": "²H of atom 180", "is": "a hydroxyl's H", "neighbours_(and_how_many_O_each_metal_has)": "nearest O at 0.976 and 2.05 Å; its O has In at 2.11 Å (6 O), In at 2.24 Å (5 O)", "C_Q_MHz": {"r²SCAN": 0.26, "LAK": 0.26, "HSE06": 0.262}, "η": {"r²SCAN": 0.07, "LAK": 0.07, "HSE06": 0.07}}, {"nucleus": "¹⁷O of atom 78", "is": "a hydroxyl's O", "neighbours_(and_how_many_O_each_metal_has)": "In at 2.11 Å (6 O), In at 2.24 Å (5 O); H at 0.976 Å", "from_the_defect_Å": 0.98, "in_the_perfect_film": "Ga at 2.11 Å (5 O), In at 2.18 Å (6 O), In at 2.18 Å (6 O), In at 2.31 Å (5 O)", "moved_from_there_Å": 0.44, "in_the_perfect_film_in_r²SCAN": {"C_Q_MHz": -2.26, "η": 0.86}, "C_Q_MHz": {"r²SCAN": 6.07, "LAK": -5.91, "HSE06": 6.23}, "η": {"r²SCAN": 0.88, "LAK": 0.99, "HSE06": 0.85}}, {"nucleus": "¹¹⁵In of atom 3", "is": "a metal with a share of the trapped electrons", "neighbours": "O at 2.08, 2.13 and 2.26 Å; nearest metal Ga at 2.59 Å", "from_the_defect_Å": 3.59, "in_the_perfect_film": "O at 2.09, 2.12, 2.14, 2.15, 2.18 and 2.28 Å; nearest metal Ga at 3.09 Å", "moved_from_there_Å": 2.32, "s_electrons_gained_in_r²SCAN": 0.25, "in_the_perfect_film_in_r²SCAN": {"C_Q_MHz": 184, "η": 0.76}, "C_Q_MHz": {"r²SCAN": -424, "LAK": -436, "HSE06": -453}, "η": {"r²SCAN": 0.39, "LAK": 0.37, "HSE06": 0.37}}], "other_atoms_within_4_Å": {"columns": "the atom (and its neighbours), its distance from the defect in Å, C_Q in MHz in the perfect film in r²SCAN, the same here in r²SCAN, LAK and HSE06, and η here in r²SCAN", "rows": ["O 77 (Ga3, was InGa2) 2.05 3.23 4.58 4.32 4.69 0.48", "O 167 (In2Ga) 2.37 -4.53 6.51 6.08 6.72 0.27", "In 1 (5 O) 2.63 309 311 307 327 0.91", "In 21 (6 O) 2.66 170 149 144 157 0.66", "O 131 (InGa2, was In2Ga2) 2.85 -2.52 4.62 4.26 4.83 0.76", "Ga 26 (5 O, was 4 O) 2.91 23.8 16.6 16.7 17.2 0.96", "O 86 (In2Ga2) 2.99 -1.92 -1.08 -1.01 -1.12 0.81", "Ga 54 (5 O, was 6 O) 3.05 30.6 30.9 31.3 31.8 0.24", "Ga 37 (4 O) 3.18 8.3 14.7 14.9 15.4 0.76", "O 80 (InGa2) 3.25 5.11 3.29 3.12 3.44 0.63", "O 97 (In2Ga) 3.29 5.89 5.92 5.48 6.18 0.28", "O 170 (InGa2) 3.33 4.93 4.99 4.63 5.23 0.47", "O 76 (Ga3) 3.48 6.40 5.84 5.46 6.04 0.70", "Ga 45 (5 O) 3.62 15.6 17.8 18.0 18.3 0.47", "O 179 (In3Ga) 3.63 2.16 2.45 2.36 2.52 0.62", "Ga 40 (5 O, was 6 O) 3.65 -24.8 -16.2 -16.4 -16.6 0.38", "O 156 (In2Ga2) 3.67 2.34 -1.56 -1.53 -1.55 0.39", "Ga 24 (5 O) 3.68 20.6 15.0 15.1 15.5 0.49", "O 93 (Ga2) 3.71 5.14 5.44 5.13 5.60 0.64", "In 4 (5 O) 3.73 -186 -162 -160 -171 0.67", "O 105 (In2Ga2) 3.79 2.18 1.98 1.89 2.00 0.10", "O 164 (In2Ga) 3.82 4.90 4.98 4.68 5.20 0.18", "O 165 (In2Ga2) 3.89 2.40 -2.72 -2.69 -2.71 0.44"]}, "run_times": ["r²SCAN ground state, with core levels and field gradients, in VASP, 2 runs (180 to 181 atoms): 689 to 780 s each on 16 vCPUs (AMD EPYC, Intel Xeon).", "LAK ground state, with core levels and field gradients, in VASP (181 atoms): 877 s on 16 vCPUs (AMD EPYC).", "HSE06 ground state, with core levels and field gradients, in VASP (181 atoms): 3,647 s on 16 vCPUs (AMD EPYC)."]}